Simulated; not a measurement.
{"formula": "Bi2FeAlO6", "space_group": "R3", "property": "dielectric response", "method": {"name": "r²SCAN+U (U = 2.5 eV on Fe) finite displacements for the vibrations and the Born charges, by forces and Berry phases, and HSE06 perturbation theory for the electronic permittivity, at 0 K, in its magnetic order and averaged over that order's domains", "program": "dft", "known_error": "In our tests of this method on magnetic insulators in which HSE06 gave a value, most of them with a U, the electronic permittivity was typically 5% from the measured one (12 crystals, whose mean errors reached 10%), and the static one typically 7% (15, many measured at room temperature, whose mean errors reached 21%)."}, "notes": ["Perturbation theory here doesn't take r²SCAN with spin, so the electronic permittivity is HSE06's, on the same structure.", "r²SCAN can greatly overstate the polar distortion of a salt of Pb or Bi, and the frequencies and the static permittivity may then be well off.", "The indices and the reflectance, at normal incidence, hold well below the gap and above the vibrations, and the polarisability is by Clausius and Mossotti's relation. A single permittivity is a mean over directions, and the single index and the reflectance follow from the mean electronic permittivity. The principal indices are listed lowest first, and the birefringence is their spread.", "Tensors have x along a and y in the plane of a and b, and a Born tensor is that of the atom at its site's listed position, with a row for each direction of the field. An element's sites are numbered in the structure's order.", "The listed frequencies are harmonic, at Γ and transverse, with each degenerate set given once. Stability away from Γ wasn't calculated.", "The static permittivity is for a cell that keeps its shape, so it leaves out any part from a piezoelectric strain.", "The values leave out spin–orbit coupling.", "The remaining notes are on the crystal's structure and ground state.", "In our tests on oxides, the gap in r²SCAN with a U missed measured ones by 0.5 eV on average, and was about as often too wide as too narrow.", "r²SCAN+U can choose the wrong magnetic order, or give one to a crystal that really has none."], "values": {"static_permittivity": 45.4, "electronic_permittivity": 5.64, "ionic_permittivity": 39.7, "refractive_index": 2.38, "principal_refractive_indices": [2.322, 2.402, 2.402], "birefringence": 0.08, "reflectance_below_the_gap": 0.166, "electronic_polarisability_Å3_per_formula_unit": 17.2, "static_permittivity_tensor": [[53.9, 0, 0], [0, 53.9, 0], [0, 0, 28.3]], "electronic_permittivity_tensor": [[5.77, 0, 0], [0, 5.77, 0], [0, 0, 5.39]], "born_charges_e": [{"site": "Bi1", "mean": 4.68, "tensor": [[4.69, -0.23, 0], [0.23, 4.69, 0], [0, 0, 4.66]]}, {"site": "Bi2", "mean": 4.81, "tensor": [[5.1, 0.32, 0], [-0.32, 5.1, 0], [0, 0, 4.23]]}, {"site": "Fe", "mean": 3.63, "tensor": [[3.75, -0.27, 0], [0.27, 3.75, 0], [0, 0, 3.38]]}, {"site": "Al", "mean": 3.47, "tensor": [[3.54, -0.01, 0], [0.01, 3.54, 0], [0, 0, 3.33]]}, {"site": "O1", "mean": -2.73, "tensor": [[-2.99, 0.08, 0.34], [-0.19, -2.54, 0.35], [0.26, 0.42, -2.65]]}, {"site": "O2", "mean": -2.8, "tensor": [[-2.61, -0.09, 0.59], [0.05, -3.24, 0.09], [0.6, -0.1, -2.55]]}], "infrared_active_frequencies_cm-1": [79, 120, 136, 155, 237, 245, 279, 295, 319, 362, 372, 407, 415, 479, 487, 562, 579, 707], "permittivity_that_each_adds": [8.59, 0.01, 16.3, 4.31, 0.06, 1.25, 3.44, 1.85, 0.6, 0.81, 0.87, 0.26, 0.72, 0.23, 0.03, 0.34, 0.05, 0.0], "other_optical_frequencies_cm-1": [], "highest_polar_longitudinal_frequency_cm-1": 707}, "structure": {"cell": {"a": 5.488, "c": 13.665}, "sites": [["Bi", "3a", 0, 0, 0], ["Bi", "3a", 0, 0, 0.4974], ["Fe", "3a", 0, 0, 0.2234], ["Al", "3a", 0, 0, 0.7188], ["O", "9b", 0.1143, 0.7755, 0.7861], ["O", "9b", 0.124, 0.3573, 0.2907]], "relaxed_in": "r²SCAN+U (U = 2.5 eV on Fe)", "starting_structure": "a calculated one from the Open Quantum Materials Database"}, "ground_state": {"method": "r²SCAN+U", "program": "dft", "energy_above_hull_meV_per_atom": 45, "magnetic_order": "antiferromagnetic"}, "notes_on_the_results": {"notes": ["Of the 39.7 that the ions add to the mean permittivity, 16.3 comes from the vibration at 136 cm⁻¹ (kinetic energy 48% O, 34% Bi and 13% Fe), 8.59 from that at 79 cm⁻¹ (89% Bi) and 4.31 from that at 155 cm⁻¹ (67% O, 18% Bi and 11% Fe). The polar vibrations' mean frequency, weighted by what each adds and taken over inverse squares, is 125 cm⁻¹.", "The lowest optical vibration's kinetic energy is 89% Bi, and the highest one's 99% O.", "For comparison, the crystal was relaxed again and calculated wholly in PBEsol, with a U of 3.5 eV on Fe. Its volume there is 1.2% smaller. Its gap on the k-mesh is then 1.97 eV. That gives a mean electronic permittivity of 7.00 and a static one of 48.1, with the lowest vibration at 84 cm⁻¹. That relaxation, and any run in PBEsol with phonons or Berry phases, count in this record's times, but not in its values."]}, "run_times": {"this_property": ["r²SCAN+U finite-difference Γ-point phonons with their ground state (20 atoms, 64 k-points, spin-polarised): 19 min on 16 vCPUs (Intel Xeon).", "r²SCAN+U single point with Berry-phase polarisation, 61 runs (20 atoms, 144 k-points, spin-polarised): 18 s to 1.7 min each on 16 vCPUs, summing to 53 min.", "HSE06 single point (20 atoms, 24 k-points, spin-polarised): 59 s on 16 vCPUs (Intel Xeon).", "HSE06 DFPT permittivity and Born charges with their ground state (20 atoms, 24 k-points, further k-points of its own for the field's response, spin-polarised): 9.3 min on 32 vCPUs (Intel Xeon).", "PBEsol+U single point (20 atoms, 36 k-points, spin-polarised): 17 s on 4 vCPUs (AMD EPYC).", "PBEsol+U single point (20 atoms, 168 k-points, spin-polarised): 22 s on 16 vCPUs (AMD EPYC).", "PBEsol+U relaxation (20 atoms, 36 k-points, spin-polarised, 6 steps): 12 s on 16 vCPUs (AMD EPYC).", "PBEsol+U single point with band energies, 3 runs (20 atoms, 168 k-points, spin-polarised): from 30 s (bands at 38 k-points) to 45 s (bands at 152 k-points) on 16 vCPUs (AMD EPYC), summing to 1.8 min.", "PBEsol+U DFPT Γ-point phonons, permittivity and Born charges with their ground state (20 atoms, 64 k-points, further k-points of its own for the field's response, spin-polarised): 5.3 min on 16 vCPUs (Intel Xeon).", "Together these used 27 vCPU-hours."]}}